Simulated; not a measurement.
{"formula": "BaAuSF", "space_group": "Cmme", "property": "relaxed structure and formation energy", "method": {"name": "r²SCAN", "program": "dft", "known_error": "On compounds other than oxides and halides in our tests, it missed measured formation enthalpies by 0.06 eV per atom and volumes by 1.6% on average. Its competing phases and elements may have used one too. Put on one zero, their energies agreed within 0.13 meV per atom in nine of ten, but about one magnetic run in fifty ended in another state."}, "notes": ["A learned potential took the relaxation's first steps, and DFT finished it. No distortion of lower symmetry was looked for, except any that an order of spins or orbitals brings, so the crystal may be unstable against one.", "The values with spin–orbit coupling rest on a further run, with no atom moved. All the others leave it out.", "The hull is built from a list of measured and predicted phases of these elements, in the same method. Most of those were relaxed by a learned potential and then loosely by DFT, which in a few left the potential's cell as it was.", "In our tests the cohesive energies of 22 transition metals missed by 0.4 eV per atom on average, and a compound carries its elements' errors in proportion.", "The formation energy is relative to bcc Ba, fcc Au, orthorhombic S₈ and F₂ molecules.", "Our list of phases has no other structure of this formula, so none was compared.", "In our tests on compounds of Rh, Ir, Pd, Pt or Au with oxygen or a halogen, the gap in r²SCAN was typically 30 to 50% narrower than HSE06's, which may itself be too wide.", "With spin–orbit coupling a gap in r²SCAN is usually too narrow, so it needn't be nearer the real one than the gap without."], "structure": {"cell": {"a": 6.247, "b": 6.217, "c": 9.185}, "sites": [["Ba", "4g", 0, 0.25, 0.3389], ["Au", "4e", 0.25, 0.25, 0], ["S", "4g", 0, 0.25, 0.8078], ["F", "4b", 0.25, 0, 0.5]], "relaxed_in": "r²SCAN", "before_relaxation": {"source": "a guess, made by putting other elements into another crystal's structure, and relaxing or resizing it with learned potentials", "space_group": "Cmme", "cell": {"a": 6.188, "b": 6.199, "c": 9.27}, "sites": [["Ba", "4g", 0, 0.25, 0.3382], ["Au", "4e", 0.25, 0.25, 0], ["S", "4g", 0, 0.25, 0.8081], ["F", "4b", 0.25, 0, 0.5]]}}, "values": {"formation_energy_eV_per_atom": -2.279, "energy_above_hull_meV_per_atom": 0, "cohesive_energy_eV_per_atom": 4.6, "band_gap_eV": 1.93, "gap_is_direct": false, "least_direct_gap_eV": 1.94, "density_g_per_cm3": 7.18, "volume_Å3_per_atom": 22.29, "magnetic_order": "none", "formation_energy_with_spin_orbit_eV_per_atom": -2.272, "band_gap_with_spin_orbit_eV": 1.74, "least_direct_gap_with_spin_orbit_eV": 1.76, "dimensions_of_bonding": 3, "is_polar": false, "nearest_neighbours_Å": {"Au–S": 2.36, "Ba–F": 2.65}, "neighbours": {"Ba": "4 F at 2.65 Å and 4 S (2 at 3.39 and 2 at 3.40 Å)", "Au": "2 S at 2.36 Å (180° apart)", "S": "2 Au at 2.36 Å (83° apart) and 4 Ba (2 at 3.39 and 2 at 3.40 Å)", "F": "4 Ba at 2.65 Å"}, "shortest_distances_of_other_pairs_Å": {"Au–Au": 3.11, "Ba–Au": 3.48}, "lowest_mixture_of_other_formulas": [{"formula": "BaAu2S2", "space_group": "I4_1/amd", "share_of_atoms": 0.625, "formation_energy_eV_per_atom": -1.099}, {"formula": "BaF2", "space_group": "Fm-3m", "share_of_atoms": 0.375, "formation_energy_eV_per_atom": -4.183, "structure_is_from": "the Materials Project"}], "energy_above_that_mixture_meV_per_atom": -23}, "notes_on_the_results": {"notes": ["Through its 4 S and 4 F, Ba shares faces with 4 Ba, edges with 4 Ba, and corners with 4 Ba. That count leaves out Au.", "The relaxed crystal is itself among the listed phases, one built by analogy with a form of BaAgSF.", "No moments survive from a start with parallel spins.", "The band gap is indirect, from the zone-boundary point k = (0, 0, 0.5) to Γ. The least direct gap lies at Γ. Here k is in the reciprocal axes of the conventional cell."]}, "run_times": {"relaxation_and_ground_state": ["The learned potential PET-MAD, first guess at the structure, which DFT may not use (8 atoms): 12 s on 4 vCPUs (AMD EPYC).", "r²SCAN single point, 3 runs (8 atoms): from 4 s (48 k-points) to 8 s (48 k-points, spin-polarised) on 4 vCPUs (AMD EPYC), summing to 19 s.", "r²SCAN relaxation (8 atoms, 48 k-points, 5 steps): 12 s on 4 vCPUs (AMD EPYC).", "r²SCAN single point with band energies, 2 runs (8 atoms, 48 k-points): 4 s (bands at 15 k-points) and 14 s (bands at 78 k-points) on 4 vCPUs (AMD EPYC).", "r²SCAN+SOC single point with band energies (8 atoms, 48 k-points, bands at 11 k-points): 10 s on 4 vCPUs (AMD EPYC).", "r²SCAN+SOC single point with band energies (8 atoms, 48 k-points, with a search for the band edges over many further k-points): 14 s on 16 vCPUs (AMD EPYC).", "Together these used 8.5 vCPU-minutes."]}}